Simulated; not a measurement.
{"conductor": "Nb (bcc)", "boundary": "Σ11 (113)[1-10] symmetric tilt boundary", "disorientation_deg": 50.5, "series": ["The resistance of grain boundaries in Nb (bcc): symmetric tilt about [1-10]", "The resistance of grain boundaries in Nb (bcc): symmetric tilt about [11-2]", "The resistance of grain boundaries in Nb (bcc): the misorientation of the (113) twin, on other planes through [1-10]", "The resistance of the Σ11 (113)[1-10] symmetric tilt boundary in cubic conductors"], "method": "Landauer transmission at zero bias between two semi-infinite perfect crystals, from plane-wave PAW DFT in our DFT code, in r²SCAN, PBEsol and LAK (the meta-GGA of Lebeda, Aschebrock and Kümmel), all on one structure. The junction's potential comes from a slab of 97 atoms, with about 15 Å or more of each crystal, k-points that span 38 Å or more, a Gaussian smearing of 0.1 eV and no search for lower electronic states. Each crystal's potential comes from a bulk run of its own. The plane waves fade out smoothly around 330 eV in r²SCAN, 300 eV in PBEsol and 570 eV in LAK. The conductance per area, G, is averaged over the electrons' energies at 300 K, with the atoms at rest, and is summed over 220 inequivalent k-points in r²SCAN, which the program refined. With G₁ and G₂ the perfect crystals' ballistic conductances, the specific resistance is 1/G − (1/G₁ + 1/G₂)/2, a formula that takes the arriving electrons' directions to be randomised. 1 fΩ m² is 10⁻¹⁵ Ω m². In r²SCAN, PBEsol and LAK we left out the program's second self-consistent run, at 300 K and on refined k-points.", "structure_found_by": "The clean boundary is flat, ordered and at 0 K. 2,037 trials on interatomic potentials, ranked by the learned potential PET-MAD, proposed its forms. r²SCAN relaxed the best in a periodic bicrystal, whose boundaries are about 13 Å apart, and this is the lowest that ended soundly, or the simplest that ties with it. It was then set between two perfect crystals at r²SCAN's lattice, which were held at the offset of that bicrystal's grains, and r²SCAN relaxed the 19 Å between them again, in a slab with about 7 Å or more of each.", "tests": "On 15 ordered grain boundaries in 11 conductors, 25 Å of each crystal in the slab changed the resistance by at most 0.5%. Relaxing a region about 10 Å thicker around each of those boundaries changed its resistance by at most 2%. As a second code, SIESTA with TBtrans repeated 200 of our smaller ordered boundaries in PBEsol, on the same structures and by the same formula. Of those, 95 had a guest, and 183 were drawn at random. It gave no result on 2 more. Our DFT code's whole resistance differed from SIESTA's by a median 1.3%, and by at most 20%.", "lab_check": "This method missed its lab check. As a share of what measured polycrystals show for each boundary crossed, which is itself uncertain by up to twofold, the median resistance of clean coincidence boundaries was about 90% in Al, 20% in Cu and 20% in Ni. Against less certain measurements it was about 50% in Au and 80% in Mo. Aluminium's coherent twin resisted 9 times as much as in its one measurement, in each of two programs. Earlier studies by this method missed too, as real boundaries in bulk metals resisted more than the calculated ones.", "results": {"r²SCAN": {"specific_resistance_fOhm_m2": 0.605, "conductance_per_fOhm_m2": 0.8853, "perfect_crystal's_ballistic_conductance_per_fOhm_m2": 1.9, "percent_of_channels_reflected": 53.5, "program's_estimate_of_the_k_sum's_error_in_the_conductance_percent": 0.7}, "PBEsol": {"specific_resistance_fOhm_m2": 0.585, "conductance_per_fOhm_m2": 0.9051, "perfect_crystal's_ballistic_conductance_per_fOhm_m2": 1.92, "percent_of_channels_reflected": 52.9, "program's_estimate_of_the_k_sum's_error_in_the_conductance_percent": 0.8}, "LAK": {"specific_resistance_fOhm_m2": 0.624, "conductance_per_fOhm_m2": 0.8648, "perfect_crystal's_ballistic_conductance_per_fOhm_m2": 1.88, "percent_of_channels_reflected": 54.0, "program's_estimate_of_the_k_sum's_error_in_the_conductance_percent": 0.8}}, "range_across_methods_as_percent_of_their_mean": 6.5, "resistivity_that_one_such_boundary_across_a_line_every_10_nm_would_add_uOhm_cm": {"r²SCAN": 6.05, "PBEsol": 5.85, "LAK": 6.24}, "copper_calculated_likewise": {"boundary": "Σ5 (210)[001] symmetric tilt boundary", "specific_resistance_fOhm_m2": {"r²SCAN": 0.142, "PBEsol": 0.14, "LAK": 0.146}, "this_boundary's_over_that": {"r²SCAN": 4.3, "PBEsol": 4.2, "LAK": 4.3}}, "the_boundary": {"about": "In r²SCAN, for the clean boundary in the periodic bicrystal. A bond joins atoms within 3.99 Å. An atom is disturbed if its neighbours lie, as a root mean square, over a tenth of the shortest bond from their places in either grain.", "lattice_constants_A": [3.303, 3.303, 3.303], "energy_J_m2": 1.134, "excess_volume_A3_per_A2": 0.16, "repeat's_area_A2": 36.2, "the_boundary's_plane_is": "a mirror", "disturbed_atoms_per_nm2": 24.9, "net_bonds_missing_per_nm2": 8.3, "shortest_distances_A": {"bicrystal": {"Nb–Nb": 2.55}, "bulk": {"Nb–Nb": 2.86}}}, "its_electrons": {"method": "r²SCAN", "percent_reflected_at_0.15_eV_below_the_Fermi_level_at_it_and_0.15_eV_above": [55, 54, 51], "least_and_most_Bader_charge_e": {"between_the_crystals": {"Nb": [-0.37, 0.39]}, "in_the_lower_crystal": {"Nb": 0.0}}}, "structure": {"repeat_in_the_plane_A": [[4.6718, 0.0, 0.0], [-2.3359, 7.7472, 0.0]], "lower_crystal": {"fills_the_heights_below_A": 3.317, "vectors_A": [[-4.6718, 0.0, 0.0], [-2.3359, -7.7472, 0.0], [0.0, -2.8172, 0.498]], "atoms_A": [["Nb", 0.0, 1.409, 6.056]]}, "atoms_between_A": [["Nb", 0.0, -0.012, 3.545], ["Nb", 2.336, 4.922, 4.088], ["Nb", 2.336, 2.115, 4.55], ["Nb", 0.0, 7.03, 5.052], ["Nb", 0.0, 4.221, 5.581], ["Nb", 0.0, 1.407, 6.013], ["Nb", 2.336, 6.307, 6.566], ["Nb", 2.336, 3.502, 7.057], ["Nb", 2.336, 0.668, 7.492], ["Nb", 0.0, 5.562, 8.097], ["Nb", 0.0, 2.787, 8.536], ["Nb", 2.336, 7.676, 8.939], ["Nb", 2.336, 4.877, 9.715], ["Nb", 2.336, 2.054, 9.955], ["Nb", 0.0, 6.879, 10.402], ["Nb", 0.0, 4.167, 11.131], ["Nb", 0.0, 1.306, 11.26], ["Nb", 2.336, 6.14, 12.611], ["Nb", 2.336, 3.341, 12.611], ["Nb", 2.336, 0.398, 12.611], ["Nb", 0.0, 1.306, 13.962], ["Nb", 0.0, 4.167, 14.091], ["Nb", 0.0, 6.879, 14.82], ["Nb", 2.336, 2.054, 15.267], ["Nb", 2.336, 4.877, 15.507], ["Nb", 2.336, 7.676, 16.283], ["Nb", 0.0, 2.787, 16.686], ["Nb", 0.0, 5.562, 17.125], ["Nb", 2.336, 0.668, 17.73], ["Nb", 2.336, 3.502, 18.165], ["Nb", 2.336, 6.307, 18.656], ["Nb", 0.0, 1.407, 19.209], ["Nb", 0.0, 4.221, 19.641], ["Nb", 0.0, 7.03, 20.17], ["Nb", 2.336, 2.115, 20.672], ["Nb", 2.336, 4.922, 21.134], ["Nb", 0.0, -0.012, 21.677]], "upper_crystal": {"fills_the_heights_above_A": 21.905, "vectors_A": [[4.6718, 0.0, 0.0], [2.3359, 7.7472, 0.0], [0.0, 2.8172, 0.498]], "atoms_A": [["Nb", 2.336, 6.339, 18.667]]}}, "run_times": ["r²SCAN relaxation between two leads, in our DFT code (65 atoms): 148 s on 32 vCPUs (AMD EPYC 9755).", "r²SCAN transmission in our DFT code (97 atoms): 33 s on one H100.", "PBEsol transmission in our DFT code (97 atoms): 46 s on one H100.", "LAK transmission in our DFT code (97 atoms): 48 s on one H100."]}